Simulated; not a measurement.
{"formula": "Ru2PdZn9", "space_group": "P4/mmm", "property": "Mössbauer parameters", "of": {"nucleus": "99Ru"}, "method": {"name": "r²SCAN", "program": "dft", "known_error": "In our tests its isomer shifts missed 11 measured ones by 0.06 mm/s on average, of a range of 1.9."}, "notes": ["The parameters are for atoms at rest. Velocities are for the γ ray of 89.4 keV. The coupling is eQVzz, for the excited level's tabulated quadrupole moment Q of +231 mb (Stone, IAEA, INDC(NDS)-0833, 2021).", "The isomer shift is against Ru metal, from the density at the nucleus by a straight line that is fitted to the measured shifts of 11 sites. Four of those are complex ions, which we calculated in salts of our own choice. We haven't compared this nucleus's calculated couplings with measured ones."], "values": {"sites": {"Ru": {"isomer_shift_mm_per_s": -0.7, "quadrupole_coupling_mm_per_s": -0.1, "Vzz_1e21_V_per_m2": -1.25, "asymmetry": 0, "Vzz_axis": "along c"}}}, "structure": {"cell": {"a": 3.762, "c": 11.487}, "sites": [["Ru", "2g", 0, 0, 0.339], ["Pd", "1a", 0, 0, 0], ["Zn", "1c", 0.5, 0.5, 0], ["Zn", "2e", 0, 0.5, 0.5], ["Zn", "2h", 0.5, 0.5, 0.3316], ["Zn", "4i", 0, 0.5, 0.1705]], "relaxed_in": "r²SCAN", "starting_structure": "a calculated one from the Alexandria database"}, "ground_state": {"method": "r²SCAN", "program": "dft", "energy_above_hull_meV_per_atom": 25, "magnetic_order": "none"}, "notes_on_the_results": {"notes": ["By Löwdin's projections, Ru's d orbitals hold 8.12 electrons, and dxy + dx²−y² − (dxz + dyz)/2 − dz² is −0.02, with z along the axis of Vzz. These counts move charge from anions to cations, so they compare only between sites with like neighbours, and to about 0.03 electron. A positive imbalance makes Vzz more positive, but uneven p orbitals, which aren't counted, often outweigh it."]}, "run_times": {"this_property": ["r²SCAN single point with electric field gradients (12 atoms, 1,152 k-points): 14 s on 16 vCPUs (AMD EPYC).", "r²SCAN single point with electric field gradients (12 atoms, 588 k-points): 26 s on 4 vCPUs (AMD EPYC).", "r²SCAN single point (12 atoms, 588 k-points): 35 s on 4 vCPUs (AMD EPYC).", "Together these used 7.8 vCPU-minutes."]}}